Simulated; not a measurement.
{"formula": "ScHfMn4", "space_group": "F-43m", "property": "plasma frequency and Fermi velocity", "method": {"name": "r²SCAN", "program": "The DFT code and BoltzTraP2 26.3.1", "known_error": "In our tests on 28 metals, its plasma frequencies missed the measured ones by 13% in the median and were mostly too high, most of all in the magnets Fe and FeSn, at 1.7 and 2.6 times the measured."}, "notes": ["BoltzTraP2 interpolated the bands from 343 irreducible k-points. The sums over the Fermi surface are at 300 K, without spin–orbit coupling, averaged over magnetic domains. The plasma frequency is Drude's, unscreened. All electrons are taken to have one mean free path λ, which isn't calculated. Correlations that make electrons heavier are left out.", "These are the figures of the magnetic order that is given, and can change much with that order.", "The remaining notes are on the crystal's structure and ground state.", "r²SCAN can give a metal moments that are too large, or that the real one lacks, and can choose the wrong order.", "r²SCAN's large moments on Mn made several metals' volumes over 5% too large in our tests."], "caution": "The crystal's structure or ground state is in some doubt; see the notes after the results.", "structure": {"cell": {"a": 7.271}, "sites": [["Sc", "4a", 0, 0, 0], ["Hf", "4c", 0.25, 0.25, 0.25], ["Mn", "16e", 0.6249, 0.6249, 0.6249]], "relaxed_in": "r²SCAN", "starting_structure": "a calculated one from the Alexandria database"}, "values": {"plasma_frequency_eV": 2.99, "rms_fermi_velocity_1e5_m_per_s": 2.95, "resistivity_times_mean_free_path_1e-16_ohm_m2": 17.0}, "ground_state": {"method": "r²SCAN", "program": "dft", "energy_above_hull_meV_per_atom": 38, "magnetic_order": "antiferromagnetic"}, "notes_on_the_results": {"notes": ["On their own k-mesh, these sums have 0.63 states per eV and atom at the Fermi level.", "The remaining notes are on the crystal's structure and ground state.", "In its magnetic order, a distortion strains the crystal by up to 2.7%, which is averaged out in the structure that is given."]}, "run_times": {"this_property": ["r²SCAN single point with band energies, 3 runs (6 atoms, 1,024 k-points, spin-polarised): from 23 s (bands at 125 k-points) to 31 s (bands at 343 k-points) on 16 vCPUs (AMD EPYC), summing to 83 s.", "BoltzTraP2, band interpolation and Boltzmann transport, 2 runs (6 atoms, 10 bands): 7 s (343 irreducible k-points) and 9 s (125 irreducible k-points) on 4 vCPUs (Intel Xeon).", "Together these used 23 vCPU-minutes."]}}